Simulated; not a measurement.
{"material": "amorphous SiO₂/largely crystalline HfO₂ with an oxide layer of 50% Ba and 50% In, at 3.6×10¹⁴ cations/cm²", "family": "thinner and thicker dipole layers between amorphous silica and largely crystalline hafnia", "design": {"dopant": "Ba", "codopant": "In", "share": 50, "cations": 4}, "added_cations_1e14_per_cm2": {"Ba": 1.81, "In": 1.81}, "method": "Learned potentials made this structure. NEP89 quenched the two films, and PET-MAD relaxed them, and then, with every mass set to 25 u, melted the middle of the stack at 5000 K, held it at 3200 K for 4.5 ps, cooled it to 1400 K in 9 ps and then to 100 K, and relaxed it. r²SCAN at 500 eV (PAW, Γ point, dipole correction) then relaxed it for up to 12 steps, towards 0.12 eV/Å. Atoms tagged 0 stayed where the potentials put them, and those tagged 2 moved as one body. The undoped stacks' and crystalline oxides' values were calculated beforehand in the DFT code, with the same PAW files. A threshold shift is the vacuum step of a blank, which is the same stack with a layer of HfO₂, less this stack's. The blank's layer has as many cations as this one. What HSE06 adds to the blank is taken from a blank with eight. No cell was tested for whether bonds still join the silica to the hafnia.", "check_against_measurements": "At this dose the method failed its check. With La, Al and Y, mean shifts from the blank were 0.165 V off, where predicting no shift gives 0.166, though the three came out in the measured order. From the stack with no layer, which wasn't the check's zero, they were 0.05 V off. The measured values were interpolated or scaled from other doses, and the other elements and quantities are unchecked at this one. No measured shift was compared for Ba. No measured shift was compared for In.", "limits": "There is no silicon channel, gate metal or fixed charge, and the layer was put at the interface by hand. The potentials have no explicit long-range electrostatics. PET-MAD's energies favour large dipoles more than r²SCAN's do, so it probably exaggerates differences between layers. The slab's free faces can set its gap. The melt's height is fixed by an assumed volume for each oxide, which the added thickness mostly repeats.", "note": "This is one small glass. Its step scatters from glass to glass by 0.6 to 1.2 V, depending on the layer, so only the mean of many is a prediction. A state's shares are as the DFT code divides it among the atoms, and another division would give other shares.", "zero_of_the_shifts": "The blank only adds HfO₂ to HfO₂, which should shift nothing, yet its vacuum step lies 0.21 ± 0.05 V from that of the stack with no layer, for an unknown cause. So the zero of these shifts is unsure by about that much, and those from the blank were mostly more negative than the measured ones.", "threshold_shift_of_all_cells_V": {"mean": -0.468, "standard_error": 0.082, "cells": 128, "mean_from_the_stack_with_no_layer": -0.255}, "r2SCAN": {"vacuum_step_hafnia_less_silica_eV": -1.437, "slab_gap_eV": 4.066, "highest_filled_state_shares": {"Si": 0.01, "O": 0.93, "Hf": 0.04, "Ba": 0.03, "In": 0.0}, "lowest_empty_state_shares": {"Si": 0.0, "O": 0.5, "Hf": 0.33, "Ba": 0.0, "In": 0.17}, "threshold_shift_V": -0.307, "largest_force_left_eV_per_angstrom": 0.071, "dopants": {"Ba": {"effective_coordination_number": 4.83, "oxygen_bond_angstrom": 2.58, "share_of_its_oxygens_on_Si": 0.56, "share_of_its_oxygens_on_Hf": 0.44}, "In": {"effective_coordination_number": 5.9, "oxygen_bond_angstrom": 2.178, "share_of_its_oxygens_on_Si": 0.15, "share_of_its_oxygens_on_Hf": 0.92}}, "Si_O_Si_bridges": 43, "oxygens_on_one_Si": 10, "O_O_bonds": 0}, "structure_from_the_learned_potentials": {"cell_angstrom": [10.5, 10.5, 28.0], "elements": "Si O O O O O O Si O Si O O Si O Si Si O O O O O O O Si O Si Si Si O Si O O Si O Si O O O Si Si O O O O O O Si Si O O O O O O Si Si O O O O O Si Si O O O O Si O Si O Si O Hf Hf O Hf Hf Hf O O Hf Hf O O Hf Hf O Hf O O O O O O O Hf O Hf Hf O O O Hf O O O O O O Hf O O Hf O O O Hf O O O Hf O O O Hf O Hf O O O O O O O Hf Hf O Hf Hf O O O O O O Ba In In Ba O O O", "tags": "000101010101000101100110101010011100000101101001111000110010110010111110122221212221221211212122211112212211221111111222222112211121212112212111111111111", "positions_angstrom": [[4.192, 7.309, 6.325], [10.113, 2.678, 7.001], [5.676, 0.878, 5.203], [4.406, 4.625, 12.374], [7.445, 2.252, 6.709], [4.219, 8.13, 12.592], [2.158, 2.069, 6.48], [5.506, 8.517, 11.776], [2.629, 6.923, 6.098], [0.836, 3.58, 11.745], [1.363, 6.406, 8.426], [2.746, 5.764, 10.667], [7.486, 5.762, 8.66], [6.693, 7.176, 8.546], [5.198, 10.013, 6.022], [8.841, 0.218, 9.787], [8.448, 8.192, 6.459], [7.808, 5.564, 10.27], [9.0, 7.852, 11.002], [10.499, 6.681, 6.058], [5.989, 3.708, 5.335], [3.817, 3.352, 10.142], [0.988, 7.581, 10.526], [3.377, 1.341, 7.275], [0.434, 9.064, 12.48], [1.363, 6.176, 6.798], [10.07, 9.515, 13.816], [5.959, 2.256, 6.085], [6.106, 9.915, 12.4], [1.162, 3.162, 7.161], [6.44, 9.789, 7.043], [8.662, 5.982, 12.891], [1.318, 6.095, 10.027], [10.304, 10.051, 10.157], [8.837, 1.728, 7.306], [5.156, 6.067, 5.966], [8.263, 9.516, 8.862], [6.666, 4.734, 7.705], [5.213, 7.354, 9.163], [1.973, 5.747, 15.643], [4.788, 8.552, 5.419], [7.668, 1.338, 13.647], [5.054, 5.845, 9.907], [4.737, 2.256, 7.185], [8.114, 0.463, 11.195], [1.644, 3.34, 8.717], [6.424, 5.077, 6.111], [7.584, 0.052, 12.683], [8.494, 9.38, 13.387], [1.53, 2.277, 10.973], [4.217, 8.573, 15.364], [8.926, 6.031, 7.976], [8.643, 1.626, 8.913], [3.774, 10.405, 6.691], [3.359, 4.212, 13.609], [8.073, 6.625, 11.528], [4.245, 7.67, 7.923], [7.83, 5.786, 5.611], [5.174, 8.597, 10.18], [1.404, 4.589, 6.475], [2.283, 6.98, 16.647], [10.409, 8.651, 11.009], [8.938, 6.659, 6.466], [8.978, 0.225, 6.693], [10.394, 0.575, 14.009], [2.813, 1.052, 8.773], [0.477, 4.851, 10.735], [2.521, 2.42, 9.698], [10.012, 3.162, 12.525], [4.058, 4.869, 10.756], [6.636, 7.318, 11.938], [8.029, 9.513, 7.251], [9.512, 4.182, 17.465], [9.425, 1.597, 22.37], [4.177, 9.43, 21.269], [0.678, 7.991, 22.794], [5.926, 1.595, 22.371], [9.366, 2.321, 14.168], [9.425, 6.846, 22.369], [5.78, 7.121, 17.071], [2.427, 8.313, 20.977], [7.674, 9.433, 21.272], [2.426, 6.843, 22.366], [4.117, 4.416, 18.904], [0.672, 5.55, 22.736], [0.676, 4.179, 21.268], [9.439, 5.766, 18.671], [7.671, 5.553, 22.743], [2.241, 0.389, 18.642], [7.688, 6.917, 18.721], [7.677, 2.745, 22.796], [7.712, 7.312, 15.224], [5.926, 3.065, 20.981], [2.339, 9.598, 17.147], [7.677, 7.994, 22.797], [4.175, 7.991, 22.795], [7.674, 4.183, 21.271], [6.1, 9.606, 17.164], [7.667, 8.094, 17.059], [6.123, 0.454, 18.598], [5.862, 4.552, 16.906], [2.426, 3.063, 20.976], [4.174, 2.742, 22.795], [4.264, 8.554, 17.257], [7.671, 0.304, 22.745], [9.414, 0.344, 20.785], [0.218, 8.554, 14.925], [0.653, 9.647, 19.176], [0.678, 2.741, 22.794], [2.421, 0.339, 20.784], [2.379, 5.874, 18.691], [8.282, 3.99, 15.107], [4.011, 7.056, 18.802], [4.196, 3.322, 16.912], [7.929, 1.539, 18.118], [2.289, 4.569, 16.814], [1.975, 3.845, 12.89], [0.676, 9.429, 21.268], [9.424, 8.318, 20.981], [5.921, 0.342, 20.785], [0.672, 0.3, 22.738], [4.176, 4.18, 21.268], [2.422, 5.589, 20.784], [0.535, 5.548, 15.019], [3.064, 5.614, 14.451], [5.926, 6.843, 22.37], [5.92, 5.592, 20.783], [5.852, 5.785, 18.611], [0.072, 2.478, 15.745], [0.849, 4.405, 19.156], [4.176, 0.3, 22.74], [9.436, 6.777, 16.856], [5.927, 8.316, 20.982], [5.454, 1.94, 17.429], [9.413, 5.593, 20.784], [9.06, 5.864, 14.884], [0.761, 3.119, 17.419], [9.425, 3.067, 20.981], [2.426, 1.594, 22.368], [9.375, 0.224, 18.682], [4.175, 5.549, 22.739], [9.254, 9.482, 17.135], [7.511, 4.435, 19.121], [0.418, 1.561, 18.581], [3.941, 3.272, 14.796], [4.192, 10.064, 18.987], [2.831, 9.789, 13.859], [7.593, 3.363, 17.186], [0.563, 8.33, 17.015], [5.488, 6.614, 14.37], [2.692, 2.098, 17.605], [0.675, 6.938, 18.756], [7.663, 9.691, 19.228]]}, "structure_after_r2SCAN": {"cell_angstrom": [10.5, 10.5, 28.0], "elements": "Si O O O O O O Si O Si O O Si O Si Si O O O O O O O Si O Si Si Si O Si O O Si O Si O O O Si Si O O O O O O Si Si O O O O O O Si Si O O O O O Si Si O O O O Si O Si O Si O Hf Hf O Hf Hf Hf O O Hf Hf O O Hf Hf O Hf O O O O O O O Hf O Hf Hf O O O Hf O O O O O O Hf O O Hf O O O Hf O O O Hf O O O Hf O Hf O O O O O O O Hf Hf O Hf Hf O O O O O O Ba In In Ba O O O", "tags": "000101010101000101100110101010011100000101101001111000110010110010111110122221212221221211212122211112212211221111111222222112211121212112212111111111111", "positions_angstrom": [[4.192, 7.309, 6.325], [10.113, 2.678, 7.001], [5.676, 0.878, 5.203], [4.213, 4.71, 12.381], [7.445, 2.252, 6.709], [4.024, 8.205, 12.412], [2.158, 2.069, 6.48], [5.372, 8.567, 11.692], [2.629, 6.923, 6.098], [0.657, 3.596, 11.621], [1.363, 6.406, 8.426], [2.638, 5.776, 10.662], [7.486, 5.762, 8.66], [6.693, 7.176, 8.546], [5.198, 10.013, 6.022], [8.787, 0.233, 9.791], [8.448, 8.192, 6.459], [7.741, 5.576, 10.28], [8.861, 7.882, 11.012], [10.499, 6.681, 6.058], [5.989, 3.708, 5.335], [3.776, 3.369, 10.16], [0.855, 7.586, 10.527], [3.377, 1.341, 7.275], [0.256, 9.111, 12.47], [1.363, 6.176, 6.798], [9.883, 9.702, 13.746], [5.959, 2.256, 6.085], [5.929, 9.964, 12.338], [1.162, 3.162, 7.161], [6.44, 9.789, 7.043], [8.471, 6.017, 12.917], [1.225, 6.117, 10.007], [10.242, 10.079, 10.178], [8.837, 1.728, 7.306], [5.156, 6.067, 5.966], [8.263, 9.516, 8.862], [6.666, 4.734, 7.705], [5.213, 7.354, 9.163], [1.647, 6.066, 15.478], [4.788, 8.552, 5.419], [7.373, 1.428, 13.539], [4.976, 5.876, 9.917], [4.737, 2.256, 7.185], [7.983, 0.473, 11.151], [1.644, 3.34, 8.717], [6.424, 5.077, 6.111], [7.391, 0.11, 12.627], [8.304, 9.474, 13.38], [1.462, 2.286, 10.948], [3.861, 8.84, 15.155], [8.926, 6.031, 7.976], [8.643, 1.626, 8.913], [3.774, 10.405, 6.691], [3.063, 4.39, 13.536], [7.932, 6.654, 11.541], [4.245, 7.67, 7.923], [7.83, 5.786, 5.611], [5.166, 8.664, 10.087], [1.404, 4.589, 6.475], [1.991, 7.28, 16.496], [10.276, 8.658, 11.002], [8.938, 6.659, 6.466], [8.978, 0.225, 6.693], [10.128, 0.788, 13.78], [2.813, 1.052, 8.773], [0.35, 4.858, 10.602], [2.5, 2.42, 9.701], [9.769, 3.193, 12.282], [3.962, 4.906, 10.747], [6.482, 7.355, 11.904], [8.029, 9.513, 7.251], [9.111, 4.646, 17.036], [9.01, 1.912, 22.167], [3.762, 9.746, 21.066], [0.263, 8.306, 22.591], [5.511, 1.91, 22.168], [9.036, 2.49, 13.952], [9.01, 7.162, 22.166], [5.394, 7.437, 16.903], [2.012, 8.629, 20.774], [7.26, 9.748, 21.069], [2.011, 7.158, 22.163], [3.716, 4.716, 18.749], [0.258, 5.866, 22.533], [0.261, 4.495, 21.065], [9.071, 6.074, 18.477], [7.256, 5.868, 22.54], [1.845, 0.718, 18.452], [7.303, 7.216, 18.528], [7.262, 3.06, 22.593], [7.375, 7.4, 15.144], [5.511, 3.381, 20.778], [1.989, 9.935, 16.981], [7.262, 8.31, 22.594], [3.76, 8.307, 22.592], [7.259, 4.498, 21.068], [5.707, 9.912, 16.947], [7.295, 8.396, 16.876], [5.713, 0.722, 18.406], [5.463, 4.867, 16.745], [2.011, 3.378, 20.772], [3.759, 3.057, 22.592], [3.865, 8.85, 17.042], [7.256, 0.619, 22.542], [8.999, 0.659, 20.582], [0.11, 8.896, 14.902], [0.242, 9.963, 18.957], [0.263, 3.057, 22.591], [2.006, 0.654, 20.581], [2.014, 6.185, 18.508], [7.835, 4.055, 14.905], [3.633, 7.355, 18.641], [3.806, 3.621, 16.818], [7.518, 1.841, 17.936], [1.906, 4.877, 16.651], [1.708, 3.94, 12.823], [0.261, 9.745, 21.065], [9.01, 8.633, 20.778], [5.506, 0.658, 20.582], [0.258, 0.616, 22.535], [3.761, 4.496, 21.065], [2.007, 5.904, 20.58], [0.206, 5.885, 14.871], [2.724, 5.832, 14.289], [5.511, 7.159, 22.167], [5.505, 5.907, 20.58], [5.474, 6.108, 18.422], [-0.261, 2.766, 15.512], [0.363, 4.708, 18.934], [3.761, 0.616, 22.537], [9.134, 7.179, 16.756], [5.512, 8.632, 20.778], [5.061, 2.244, 17.302], [8.998, 5.908, 20.581], [8.723, 5.933, 14.943], [0.362, 3.442, 17.187], [9.01, 3.383, 20.778], [2.011, 1.909, 22.165], [8.956, 0.54, 18.468], [3.76, 5.865, 22.536], [8.836, 9.83, 16.905], [7.174, 4.728, 18.899], [-0.013, 1.879, 18.327], [3.606, 3.485, 14.752], [3.793, 10.362, 18.807], [2.632, 10.025, 13.513], [7.184, 3.625, 16.962], [0.217, 8.675, 16.941], [5.16, 6.772, 14.284], [2.27, 2.429, 17.455], [0.331, 7.248, 18.629], [7.261, 9.977, 19.022]]}, "run_times": ["melt and quench of 2 cells with the learned potential PET-MAD, 64 runs (153 atoms): 2,117 to 4,718 s each on 4 vCPUs (AMD EPYC, Intel Xeon).", "r²SCAN relaxation, 128 runs (153 atoms): 93 to 873 s each on 16 vCPUs (AMD EPYC, Intel Xeon).", "HSE06 single point, 4 runs (153 atoms): 339 to 853 s each on 16 vCPUs (AMD EPYC, Intel Xeon)."]}